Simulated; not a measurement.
{"step": "Co(iPr-dad)2* → Co(CH3CH(CH3)NCHCNCH(CH3)CH3)(iPr-dad)* + H*", "covered_by": "iPr-dad*, 1 in the cell, or 0.7 a nm²", "abbreviations": {"iPr-dad": "1,4-diisopropyl-1,4-diazabutadiene, C8H16N2"}, "face": "CoSi₂(111)", "about": "Part of a network of reactions for the thermal atomic layer deposition of CoSi2 on itself. The slab was cut from the crystal at rev-vdW-DF2's lattice (a = 5.349 Å), and is 10.7 Å thick, with its lowest 50% of atoms held and Si outermost. In rev-vdW-DF2 it had the lowest surface energy of 18 endings of 9 low-index faces that aren't polar, each in its smallest cell, at chemical potentials midway between those of the film's equilibria with its two neighbouring solids. In rev-vdW-DF2's tests of this slab with Cl, CO and an adatom, a finer k-mesh than the energies' moved an energy of adsorption by up to 0.02 eV (1.6%), a wider cell (where the site was the same) by 0.01 eV (1.2%), and more held layers by 0.09 eV (7.5%), where the percentages are of those energies' mean size.", "method": "Plane-wave PAW DFT in our DFT code. rev-vdW-DF2 made the structures and vibrations, from starts that learned potentials proposed, and r²SCAN+rVV10, optB88-vdW and RPBE are single points on those structures. optB88-vdW is close kin to rev-vdW-DF2, so their agreement shows little. RPBE has no dispersion, so it binds large fragments too weakly, to the slab and to each other. A star marks what is adsorbed. Energies are electronic, with no zero-point energy unless they say so. PET-MAD ran with D3 dispersion. The slab is Co48Si96, with its lowest 72 atoms held, in a cell of 1.49 nm² by 32.5 Å, with a dipole correction. Its k-mesh is 2×2 shifted for structures and 3×3 shifted for energies, which are extrapolated from a Gaussian smearing of 0.2 eV. Each energy had a search for lower electronic states. rev-vdW-DF2's also tested for a magnet, and the other methods have spin only where it found one. In a bond or a structure the slab's atoms are marked (s) and the layer's (l), and z is from the slab's highest atom under the layer alone. Atoms count as bonded within 1.22 times the sum of their covalent radii plus 0.1 Å, and hollows of different stacking aren't told apart. Wavenumbers are with the slab held still, so by the reduced mass the stretch of a bond to one of its atoms is too low, by up to about half where that atom is much the lighter. The layer is held still too, so the stretch of a heavy atom's bond to one of its light atoms can be several times too low. The layer's copies are spectators, and whatever the equation names is added to them. Every structure has that same count, which stay whole on the slab but are arranged anew, and its energy is taken against the layer alone, as its own search arranged it, which needn't be the lowest way. What is added can squeeze the spectators into the rest of a small cell, which can cost more than on a wide face at this coverage. Only a metal atom that is added, bare or in a complex, may bond to spectators, and not if one of its ligands is their like. Any other bond to one counts as another species, and so as another step. Whether such a layer would form, or last at a process's temperature, isn't tested here. Each reactant and product is at its lowest found, in a cell of its own with the whole layer. But Co(iPr-dad)2* was sought by landing the free molecule, so a lower form may lie behind a barrier. A path may pass through such a form, and the values still count from the given one.", "the_layer_alone_in_rev-vdW-DF2": {"copies_by_their_bonds": {"N to 1 Co and 1 Si (×2)": 1}}, "search": "The learned potential PET-MAD began 18 scans and 40 guesses with the bonds half made, tried tops in 112 further arrangements of the spectators, and refined the lowest. DFT tried 3 of its lowest paths, and a lower one may exist. Moves between sites, of the spectators too, are taken to be faster than the step.", "known_errors": ["Against 15 barriers of small molecules on Ru, Rh, Ir and NiAl, derived from measurements (three are those of functionals that match molecular beams, one of them RPBE), the mean absolute error was 0.41 eV (46% of the mean size) in rev-vdW-DF2, 0.50 (55%) in r²SCAN+rVV10, 0.35 (39%) in optB88-vdW and 0.16 (18%) in RPBE. On average rev-vdW-DF2 put the 7 from the gas 0.56 eV (77%) too low, the 5 splittings on the surface 0.29 eV (31%) too low and the 3 recombinations 0.28 eV (22%) too high. In rev-vdW-DF2, 29 differences between them of over 0.2 eV (0.87 on average) were 58% off, and 86% had the right sign. So rev-vdW-DF2 missed our pass mark (0.2 eV and 25%, with differences under 50% off and 85% right in sign). RPBE met it. Trends between faces are barely tested. No measured case had a halogen, a precursor or a large ligand, or was on Mo or a silicide.", "In all 26 whole reactions that were checked against tabulated enthalpies (of metal halides, carbonyls and RuO₄), all four methods put the way from the gaseous precursor to the film too far uphill, by a mean 1.6 to 1.9 eV a molecule (47% to 57% of the mean size). Their spread doesn't show this error, and how it's shared among the steps is unknown.", "That check is of clean faces. Among spectators only two values were checked, water's binding among O on Ru and CO's barrier to burning among O on Rh (with 0.44 of a layer, against the measured 0.5), and the mean absolute error was 0.18 eV (20% of the mean size) in rev-vdW-DF2, 0.33 (37%) in r²SCAN+rVV10, 0.18 (21%) in optB88-vdW and 0.27 (30%) in RPBE. These are too few for a pass.", "A lower arrangement may exist. A fragment that is no step's reactant has seldom had such a start.", "Of 161 random states and tops on covered faces, a search twice as long from another seed found one lower by over 0.1 eV for 29 (18%), by 1.12 eV at most, and only a higher one for 25. It found one for 1 of the 2 that had none.", "In 14 random cases with no spin in the narrower cells, VASP's r²SCAN+rVV10 gave the saddles' heights over their two ends within 0.008 eV of this program's on average (1.0% of their mean size), and 0.04 eV at worst."], "outcome": "The top is a saddle that was converged on DFT's forces, with a negative curvature along its mode. DFT relaxations from its two sides gave the structures before and after it. Those could stop at 0.05 eV/Å, so either may be a shelf and no true minimum.", "top_above_the_reactants_eV": {"covered": {"rev-vdW-DF2": 0.95, "r²SCAN+rVV10": 1.26, "optB88-vdW": 1.11, "RPBE": 1.89, "range": "0.94 eV, 72% of their mean size (0.31 eV without RPBE)"}, "clean": {"rev-vdW-DF2": 0.79, "r²SCAN+rVV10": 0.85, "optB88-vdW": 0.92, "RPBE": 0.95}}, "top_above_the_free_molecule_eV": {"covered": {"rev-vdW-DF2": -0.32, "r²SCAN+rVV10": -0.16, "optB88-vdW": -0.54, "RPBE": 2.46, "range": "3.00 eV, 345% of their mean size (0.38 eV without RPBE)", "signs": "differ, but only by RPBE's"}, "clean": {"rev-vdW-DF2": -0.71, "r²SCAN+rVV10": -0.59, "optB88-vdW": -0.78, "RPBE": 1.35}}, "rise_of_the_top_from_the_clean_face_eV": {"rev-vdW-DF2": 0.39, "r²SCAN+rVV10": 0.43, "optB88-vdW": 0.25, "RPBE": 1.11, "range": "0.86 eV, 158% of their mean size (0.18 eV without RPBE)", "signs": "agree"}, "rates": {"about": "By transition-state theory, at kT/h over the highest in free energy of the top and the two sides, with no tunnelling, diffusion or count of equivalent paths. Where two fragments meet, a constant is per site, and is to be multiplied by both coverages. The adsorbate's atoms vibrate harmonically on a rigid slab, with imaginary modes and those under 50 cm⁻¹ raised to that, which understates the entropy of what is loosely bound. They leave out the layer's own vibrations and the entropy of its arrangements. The products apart have no energy here, so no rise to them is counted.", "°C": [200, 300, 400], "forward": {"rev-vdW-DF2_zero_point_change_to_the_top_eV": -0.12, "rev-vdW-DF2_prefactor_over_the_top_at_300_°C_per_s": "1.1e+11", "log10_rate_constant_per_s": {"rev-vdW-DF2": [2.2, 3.7, 4.8], "r²SCAN+rVV10": [-1.1, 1.0, 2.5], "optB88-vdW": [0.5, 2.3, 3.6], "RPBE": [-7.9, -4.6, -2.3], "range": [10.1, 8.3, 7.1], "range_without_RPBE": [3.3, 2.7, 2.3]}}, "from_the_gas": {"about": "Of an ideal gas that is trapped at every collision, and then either leaves or takes this step, on 15 sites a nm². It assumes a free way to where the path begins, which may be a ready hole in the layer, so the real chance may be orders of magnitude lower.", "collisions_per_site_and_s_at_10_Pa": [4400.0, 4000.0, 3700.0], "log10_chance_per_collision_if_the_way_in_is_free": {"rev-vdW-DF2": [-4.6, -5.2, -5.6], "r²SCAN+rVV10": [-6.3, -6.6, -6.8], "optB88-vdW": [-2.3, -3.3, -4.0], "RPBE": [-34.2, -29.6, -26.4], "range": [31.9, 26.3, 22.4], "range_without_RPBE": [4.0, 3.3, 2.8]}}}, "in_rev-vdW-DF2": {"apart": {"Co(iPr-dad)2*": "no bond to the slab", "H*": "H to 1 Co and 1 Si"}, "along_the_path": {"before": {"eV_against_the_top_on_the_structures_mesh": -0.76, "parting_C41–H42_Å": 1.09, "bonded": "no bond to the slab"}, "top": {"eV_against_the_top_on_the_structures_mesh": 0.0, "parting_C41–H42_Å": 1.43, "bonded": "C to 1 Si; H to 1 Co"}, "after": {"eV_against_the_top_on_the_structures_mesh": -0.58, "parting_C41–H42_Å": 2.62, "bonded": "C to 1 Si; H to 1 Co and 1 Si"}}, "at_the_top": {"bonds_to_the_slab_Å": {"C41–Si(s)": [2.02], "H42–Co(s)": [1.77]}, "own_bonds_Å": {"C2–C6": 1.53, "C6–C8": 1.53, "Co1–N12": 1.86, "C6–N12": 1.48, "N12–C13": 1.34, "C13–C15": 1.39, "Co1–N17": 1.89, "C15–N17": 1.34, "N17–C18": 1.47, "C18–C20": 1.53, "C18–C24": 1.53, "C28–C32": 1.53, "C32–C34": 1.53, "Co1–N38": 1.88, "C32–N38": 1.49, "N38–C39": 1.31, "C39–C41": 1.46, "Co1–N43": 1.88, "C41–N43": 1.37, "N43–C44": 1.47, "C44–C46": 1.52, "C44–C50": 1.53}, "bader_charge_e": -0.41, "bader_charges_e": {"Co1": 0.93, "C2": 0.03, "C6": 0.34, "C8": 0.02, "N12": -1.03, "C13": 0.43, "C15": 0.46, "N17": -1.06, "C18": 0.35, "C20": 0.02, "C24": 0.03, "C28": 0.02, "C32": 0.33, "C34": 0.01, "N38": -1.08, "C39": 0.53, "C41": -0.12, "N43": -1.02, "C44": 0.35, "C46": 0.01, "C50": 0.02}, "work_function_eV": {"the_layer_alone": 4.18, "with_it": 3.48}, "wavenumbers_cm-1": "906i 35 41 45 60 68 70 77 81 89 105 109 123 126 138 142 155 162 165 189 197 213 219 229 232 239 246 256 264 264 285 290 296 307 314 340 358 391 406 414 427 443 455 474 496 507 524 528 570 592 614 622 687 697 710 729 813 818 823 831 851 866 895 901 905 905 909 917 920 921 928 944 953 998 1018 1065 1070 1083 1099 1101 1101 1106 1110 1131 1141 1150 1152 1155 1164 1210 1246 1252 1264 1278 1302 1302 1315 1330 1334 1337 1342 1345 1347 1349 1352 1362 1365 1370 1385 1418 1424 1429 1429 1432 1433 1433 1435 1436 1441 1444 1446 1448 1454 1455 1456 1464 1478 1498 2897 2930 2933 2939 2939 2942 2943 2946 2950 2994 2994 2997 2998 2998 3001 3003 3006 3016 3020 3022 3022 3024 3025 3028 3030 3031 3037 3038 3054 3073 3096", "to_the_nearest_spectators_Å": ["Co1–H(l) 2.59"], "structure_Å": "Co1 0.00 0.00 4.79; C2 0.90 -3.01 7.47; H3 1.06 -4.09 7.41; H4 0.48 -2.78 8.46; H5 1.87 -2.51 7.39; C6 -0.05 -2.56 6.35; H7 0.38 -2.87 5.39; C8 -1.42 -3.23 6.48; H9 -1.86 -3.05 7.48; H10 -1.33 -4.32 6.35; H11 -2.12 -2.85 5.73; N12 -0.16 -1.09 6.29; C13 -0.76 -0.50 7.34; H14 -1.11 -1.06 8.21; C15 -0.88 0.88 7.22; H16 -1.17 1.54 8.03; N17 -0.50 1.35 6.02; C18 -0.13 2.77 5.91; H19 -0.06 2.98 4.84; C20 -1.17 3.72 6.52; H21 -2.19 3.50 6.16; H22 -0.93 4.76 6.23; H23 -1.18 3.68 7.61; C24 1.24 3.01 6.55; H25 1.58 4.03 6.36; H26 1.19 2.86 7.64; H27 1.98 2.31 6.15; C28 3.71 -0.84 4.17; H29 3.98 -0.70 3.11; H30 3.59 0.15 4.64; H31 4.56 -1.35 4.66; C32 2.45 -1.68 4.33; H33 2.25 -1.79 5.40; C34 2.65 -3.07 3.72; H35 1.79 -3.73 3.90; H36 2.81 -3.03 2.63; H37 3.54 -3.54 4.16; N38 1.25 -0.97 3.78; C39 1.19 -0.77 2.49; H40 1.93 -1.16 1.80; C41 0.07 0.05 2.02; H42 -0.60 -0.83 1.11; N43 -0.69 0.45 3.10; C44 -2.02 1.00 2.81; H45 -2.16 0.94 1.71; C46 -2.17 2.46 3.22; H47 -3.13 2.85 2.84; H48 -1.38 3.09 2.79; H49 -2.17 2.56 4.31; C50 -3.10 0.14 3.46; H51 -2.98 0.14 4.56; H52 -4.10 0.53 3.20; H53 -3.03 -0.89 3.09; Si(s) 0.24 0.81 0.17; Co(s) -0.90 -1.18 -0.60; H(l) 1.58 1.79 3.78"}}, "notes": ["In RPBE the reactant lies above the free molecule at this structure, so barriers and rates from that state mean little there."], "doubts": ["The barrier to getting through the layer from the gas has no estimate here, and may be what limits this step."], "run_times": ["a search for a fragment's layers with the learned potential PET-MAD (274 atoms): 5,647 s on 16 vCPUs (AMD EPYC).", "anneals by molecular dynamics, and relaxations with a learned potential, and not DFT (170 atoms): 119 s on one shared H100.", "relaxations with a learned potential, and not DFT (170 atoms): 2 s on one shared H100.", "rev-vdW-DF2 relaxation of a slab in our DFT code, 5 runs (170 atoms): 358 to 687 s each on 16 vCPUs (AMD EPYC).", "rev-vdW-DF2 single point on a slab in our DFT code, with a search for lower electronic states, 2 runs (170 atoms): 112 to 1,217 s each on 16 vCPUs (AMD EPYC, Intel Xeon).", "a search for a fragment's poses with the learned potential PET-MAD (197 atoms): 2,518 s on 16 vCPUs (AMD EPYC).", "a search for a step's saddles with the learned potential PET-MAD, 2 runs (197 to 223 atoms): 3,200 to 5,720 s each on 16 vCPUs (AMD EPYC, Intel Xeon).", "a search for a fragment's poses among spectators with the learned potential PET-MAD (223 atoms): 1,293 s on 16 vCPUs (AMD EPYC).", "rev-vdW-DF2 search for a saddle and its ends in our DFT code, with the learned potential PET-MAD choosing the steps (223 atoms): 2,361 s on 16 vCPUs (AMD EPYC).", "r²SCAN+rVV10 single point on a slab in our DFT code, with a search for lower electronic states (170 atoms): 404 s on 16 vCPUs (AMD EPYC).", "optB88-vdW single point on a slab in our DFT code, with a search for lower electronic states (170 atoms): 166 s on 16 vCPUs (AMD EPYC).", "RPBE single point on a slab in our DFT code, with a search for lower electronic states (170 atoms): 100 s on 16 vCPUs (AMD EPYC).", "rev-vdW-DF2 single point on a slab in our DFT code, with a search for lower electronic states (223 atoms): 664 s on 32 vCPUs (AMD EPYC).", "r²SCAN+rVV10 single point on a slab in our DFT code, with a search for lower electronic states (223 atoms): 417 s on 32 vCPUs (Intel Xeon).", "optB88-vdW single point on a slab in our DFT code, with a search for lower electronic states (223 atoms): 66 s on 32 vCPUs (AMD EPYC).", "RPBE single point on a slab in our DFT code, with a search for lower electronic states (223 atoms): 63 s on 32 vCPUs (AMD EPYC).", "rev-vdW-DF2 force constants of an adsorbate by finite differences in our DFT code, 9 runs (223 atoms): 1,326 to 3,134 s each on 16 vCPUs (AMD EPYC, Intel Xeon)."]}